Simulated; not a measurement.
{"formula": "YCoAl3", "space_group": "Pnma", "property": "relaxed structure and formation energy", "method": {"name": "r²SCAN", "program": "dft", "known_error": "On alloys and other crystals with few anions or none in our tests, it missed measured formation enthalpies by 0.05 eV per atom and volumes by 1.5% on average. Its competing phases and elements may have used any of our builds. Put on one zero, their energies agreed within 0.13 meV per atom in nine of ten, but about one magnetic run in fifty ended in another state."}, "notes": ["A learned potential took the relaxation's first steps, and DFT finished it. No distortion of lower symmetry was looked for, except any that an order of spins or orbitals brings, so the crystal may be unstable against one.", "The hull is built from a list of measured and predicted phases of these elements, in the same method. Most of those were relaxed by a learned potential and then loosely by DFT, which in a few left the potential's cell as it was.", "In our tests the cohesive energies of 22 transition metals missed by 0.4 eV per atom on average, and a compound carries its elements' errors in proportion.", "The states at the Fermi level are averaged over about 0.1 eV.", "A label such as Al1 counts that element's sites, in the structure's order.", "The formation energy is relative to hcp Y (ferromagnetic in r²SCAN, unlike the real metal; the moments lower that metal by about 40 meV per Y atom), ferromagnetic fcc Co (lower in r²SCAN than its usual form) and fcc Al.", "Our list of phases has no other structure of this formula, so none was compared.", "r²SCAN puts the magnetic metals Cr, Fe and Co too low in energy beside many of their compounds, so one that has been made can seem unstable, most of all where that element is among its competing phases. In our tests, the formation energies of CoSb, Co₂P, Zr₂Co, HfCo₂, FeGe, FeSi and Cr₃Si lay about 0.1 to 0.2 eV per atom above measured ones, but those of Pt's alloys with Cr or Fe (CrPt₃, FePt, FePt₃ and Fe₃Pt) lay about as far below."], "structure": {"cell": {"a": 8.136, "b": 4.015, "c": 10.598}, "sites": [["Y", "4c", 0.1914, 0.25, 0.0105], ["Co", "4c", 0.118, 0.25, 0.3571], ["Al", "4c", 0.0482, 0.25, 0.5814], ["Al", "4c", 0.3499, 0.25, 0.7263], ["Al", "4c", 0.3913, 0.25, 0.2779]], "relaxed_in": "r²SCAN", "before_relaxation": {"source": "a calculated one from the Alexandria database", "space_group": "Pnma", "cell": {"a": 8.182, "b": 4.035, "c": 10.647}, "sites": [["Y", "4c", 0.1905, 0.25, 0.0101], ["Co", "4c", 0.1162, 0.25, 0.3568], ["Al", "4c", 0.0495, 0.25, 0.5817], ["Al", "4c", 0.3511, 0.25, 0.7248], ["Al", "4c", 0.3907, 0.25, 0.2801]]}}, "values": {"formation_energy_eV_per_atom": -0.514, "energy_above_hull_meV_per_atom": 49, "cohesive_energy_eV_per_atom": 4.44, "band_gap_eV": 0.0, "states_at_fermi_level_per_eV_per_atom": 0.45, "unenhanced_sommerfeld_coefficient_mJ_per_K2_per_mol_of_atoms": 1.07, "density_g_per_cm3": 4.39, "volume_Å3_per_atom": 17.31, "magnetic_order": "none", "dimensions_of_bonding": 3, "is_polar": false, "nearest_neighbours_Å": {"Co–Al": 2.33, "Y–Co": 3.01}, "neighbours": {"Y": "2 Co at 3.01 Å, 11 Al (10 at 3.01 to 3.32 and 1 at 3.74 Å) and 2 Y at 3.71 Å [2 more Co at 3.72 to 3.74 Å]", "Co": "7 Al at 2.33 to 2.51 Å and 2 Y at 3.01 Å", "Al1": "3 Co (1 at 2.44 and 2 at 2.51 Å), 6 Al at 2.60 to 2.93 Å and 3 Y (2 at 3.01 and 1 at 3.06 Å) [distorted cuboctahedron]", "Al2": "2 Co at 2.45 Å, 6 Al at 2.60 to 2.91 Å and 4 Y (2 at 3.06, 1 at 3.28 and 1 at 3.74 Å)", "Al3": "2 Co at 2.33 and 2.38 Å (163° apart), 6 Al (2 at 2.86, 2 at 2.91 and 2 at 2.93 Å) and 4 Y (2 at 3.25, 1 at 3.27 and 1 at 3.32 Å) [distorted cuboctahedron]"}, "lowest_mixture_of_other_formulas": [{"formula": "YAl2", "space_group": "Fd-3m", "share_of_atoms": 0.6, "formation_energy_eV_per_atom": -0.581, "structure_is_from": "the Materials Project"}, {"formula": "CoAl", "space_group": "Pm-3m", "share_of_atoms": 0.4, "formation_energy_eV_per_atom": -0.537, "structure_is_from": "the Materials Project"}], "energy_above_that_mixture_meV_per_atom": 49}, "notes_on_the_results": {"notes": ["The relaxed crystal is itself among the listed phases, one built by analogy with a form of YNiAl₃.", "No lower state came from starting with parallel or opposed spins."]}, "run_times": {"relaxation_and_ground_state": ["The learned potential PET-OMat, first guess at the structure, which DFT may not use (20 atoms): 10 s on 4 vCPUs (AMD EPYC).", "r²SCAN single point, 2 runs (20 atoms): 12 s (108 k-points, light settings) and 30 s (36 k-points, spin-polarised) on 4 vCPUs (AMD EPYC).", "r²SCAN single point, 9 runs: from 11 s (20 atoms, 108 k-points, spin-polarised, light settings) to 38 s (40 atoms, 54 k-points, spin-polarised, light settings) on 16 vCPUs (AMD EPYC), summing to 3.1 min.", "r²SCAN relaxation (20 atoms, 120 k-points, 5 steps): 13 s on 16 vCPUs (AMD EPYC).", "r²SCAN single point with band energies (20 atoms, 120 k-points, bands at 120 k-points): 15 s on 16 vCPUs (AMD EPYC).", "Together these used 61 vCPU-minutes."]}}